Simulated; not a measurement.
{"defect": "La in place of Si", "place": "9.8 Å from the electrode's outer plane at interface 2, in the amorphous SiO₂", "stack": "amorphous SiO₂ between TiN(001) electrodes with 1.7 more O per nm²", "series": ["La in place of the oxide's cation, in a stack of amorphous SiO₂ between TiN(001) electrodes with 1.7 more O per nm², by its depth", "Impurities in place of the oxide's cation in the middle of the oxide, in a stack of amorphous SiO₂ between TiN(001) electrodes with 1.7 more O per nm², by the element", "La in place of the oxide's cation in the middle of the oxide, for amorphous SiO₂ between electrodes, by the electrode"], "model": "The clean cell has 266 atoms and an area of 116 Å², with sides of 10.8 and 10.8 Å. It repeats the electrode and the oxide with no vacuum, so it's a shorted capacitor with two interfaces, whose outer planes of metal are 20.8 Å apart. The electrode is 5 atomic planes of rock-salt TiN(001). It has r²SCAN's lattice. The oxide has 2 O atoms beyond its formula for each interface. The learned potential PET-MAD melted the oxide and cooled it over 19 ps to its bulk's density, with springs that kept the electrode whole, the silica fully bonded and the layers from mixing. r²SCAN took the lowest of 2 such stacks, tried 14 local disturbances on it (none of the last round lowered it by over 0.06 eV), and relaxed its atoms and period. It is one model, and a real interface has many structures. A barrier comes from a straight line through the oxide's inner potentials, extended towards the metal, though in a glass they can bend. ", "method": "Plane-wave PAW DFT, with waves that fade out about a cutoff of 510 eV and end at 561, a shifted 2×2×1 k-mesh and 0.2 eV of Gaussian smearing, extrapolated to none. The meta-GGA r²SCAN and the screened hybrid HSE06 each relaxed all the atoms, and the meta-GGA LAK is a single point on r²SCAN's structures. Each functional's last run had a search for lower electronic states, and a free spin unless a note says otherwise. A hybrid gives the oxide the widest gap of these, and is the least suited to the metal. The learned potential PET-MAD relaxed 21 starts at this site. r²SCAN relaxed 4 of the resulting forms, and then the lowest with its ions moved as for a higher and a lower charge. HSE06 began from r²SCAN's lowest, from any near rival of another charge, and with those moves if a level lay near the Fermi level. Before r²SCAN's lowest form was chosen, another learned potential relaxed 64 distortions of the best so far, and r²SCAN relaxed 1 of the new forms that it gave. The lattice is the clean stack's. Every formation energy includes r²SCAN's step to a 4×4×1 mesh, which is −0.00 eV. The oxide's band edges are its bulk's in the same functional, lined up by the potential at its inner atoms. A glass's lie in the tails of its bands. The cell is neutral, so any charge on the defect comes from the electrodes, whose Fermi level sets it. Every value is for this cell's 8.6 × 10¹³ defects per cm², with no correction to a lone defect. Inside the oxide that density favours smaller charges, lowers a positive defect's levels and raises a negative one's. No value has vibrations or temperature.", "known_errors": "Against 10 measured barriers for electrons, in stacks with stoichiometric interfaces, HSE06 was 1.34 eV off on average (42% of their size), mostly too low. That failed our check, as it did no better between like cases than predicting no change. Against 8 measured barriers for electrons, in stacks with oxidised interfaces, HSE06 was 0.80 eV off on average (25% of their size), mostly too low. That failed our check, as it did no better between like cases than predicting no change. A defect's shift of the barrier had the measured sign in 9 of 9 cases in HSE06, as a median over sites, though 7 of those medians were under 0.1 eV. No formation energy or size of a shift was checked. Where this model's barriers differ from a real gate's, a defect inside the oxide can take another charge there, and its energy differs by about its charge times that. In r²SCAN, doubling the cell's area (at one k-point) lowered the formation energies of charged defects inside the oxide by 0.07 to 0.21 eV in HfO₂ (four cases, averaging 3.5% of their mean size) and by 0.4 to 0.5 eV in SiO₂ (three, 23%). It moved two in amorphous Al₂O₃ by −0.1 and +0.7 eV, the second of which had rebuilt the small cell's glass, and two at an interface by up to 0.06 eV. A harder search, from other random starts, agreed within 0.02 eV in 22 of 23 sampled cases, and lowered one O vacancy in a glass by 1.4 eV (23%). Both used only PET-MAD. Further starts from another learned potential lowered 5 of 50 cases by over 0.1 eV, by a median of 0.4 eV (19%) and up to 4.8, and the method says whether this case had those. No search annealed, so a lower form can still be missed, above all in a glass.", "notes": ["In r²SCAN O183 has left its site, 8.9 Å from the electrode's outer plane at interface 2, in the amorphous SiO₂, for a place 3.3 Å away and 6.1 Å from the electrode's outer plane at interface 2, in the amorphous SiO₂. So the values are of the defect together with that rearrangement.", "In HSE06 and r²SCAN the bonding also changed over 5 Å from the defect (Si141–O244), which is particular to this model, and the bands' shifts include that dipole. Atoms there moved by up to 1.0 Å, so in another cell the energy could differ by half an eV or more."], "conventions": "A formation energy exchanges atoms with double hcp La and Si. A solid element has its r²SCAN structure and no spin, and a hybrid's energy for a metal is a doubtful zero. Edges and peaks count from the Fermi level, and the near atoms' places from the defect, with z rising through the oxide from interface 1 to 2. The barrier runs from the Fermi level to the oxide's conduction edge, and HSE06's is for its own relaxed stack. The bands' shift fades towards a far electrode because the two are shorted. A peak is one in the density of Kohn–Sham states on the oxide's atoms near the defect, between −5 and +2.8 eV, and isn't a charge transition level. An orbital of both spins that lay wholly on those atoms would count as two states. The defect's charge state counts from the clean site, and is inferred from the count of electrons, the spin and the electrode's gain of Bader electrons, where those agree. Other charge states are given if they were found within 0.7 eV in r²SCAN, or 0.35 in HSE06. The electrode's gain is a tenth to four fifths of the charge, since the oxide's polarisation offsets part of it, and its outer layer can take part.", "the_site_in_the_clean_stack_in_r²SCAN": [{"atom": "Si178", "bonds_angstrom": ["O 1.60", "O 1.61", "O 1.62", "O 1.62"], "bader_charge": 3.36}], "formation_energy_eV": {"HSE06": -0.89, "LAK": -1.5, "r²SCAN": -1.06}, "inferred_charge_state": {"HSE06": "not clear", "LAK": "not clear", "r²SCAN": "not clear"}, "electron_barrier_of_the_clean_interface_eV": {"HSE06": 2.79, "LAK": 2.3, "r²SCAN": 2.58}, "agreement_of_the_functionals": {"formation_energy": "the same sign in all, with a spread of 0.61 eV, or 53% of its mean size"}, "relaxed_structure": {"HSE06": {"bonds_angstrom": {"La267": {"O136": 2.15, "O173": 2.17, "O247": 2.25, "O181": 2.49, "O226": 2.77}}, "new_bonds_between_host_atoms_angstrom": {"Si141–O183": 1.65}, "broken_bonds_angstrom": {"Si141–O244": 2.89}, "largest_move_of_a_host_atom_angstrom": {"within 5 Å": 3.27, "beyond": 0.99}, "near_atoms_angstrom": {"La267": [0.0, 0.0, 0.0], "O136": [2.13, 0.2, -0.19], "O173": [0.2, 1.66, -1.38], "O247": [-0.01, -2.0, -1.03], "O181": [1.17, -0.91, 2.0], "O226": [-2.24, -1.62, 0.19], "Si135": [-1.5, -2.46, -1.07], "O212": [-0.02, 2.89, 1.58], "O134": [-0.87, -0.33, 3.39], "Si187": [0.74, -0.24, 3.46], "Si210": [1.03, 2.98, -1.68], "Si166": [3.59, 0.0, -0.68], "O262": [-2.61, 2.31, 1.43], "O227": [-2.24, -1.93, -2.43], "O161": [-3.87, 0.2, 0.97], "Si145": [-3.81, -1.24, 0.31], "Si204": [1.49, 3.52, 1.25]}}, "r²SCAN": {"bonds_angstrom": {"La267": {"O136": 2.17, "O173": 2.18, "O247": 2.26, "O181": 2.5, "O226": 2.8}}, "new_bonds_between_host_atoms_angstrom": {"Si141–O183": 1.65}, "broken_bonds_angstrom": {"Si141–O244": 2.86}, "largest_move_of_a_host_atom_angstrom": {"within 5 Å": 3.25, "beyond": 0.97}}}, "other_minima_without_the_electronic_search": {"r²SCAN": [{"eV_higher": 1.3, "bonded_to": "five O"}, {"eV_higher": 1.83, "bonded_to": "six O"}]}, "electrons": {"HSE06": {"oxide_edges_nearest_the_defect_in_the_clean_stack_eV": {"valence": -4.76, "conduction": 2.71}, "those_edges_as_the_layer_of_defects_shifts_them_eV": {"valence": -4.49, "conduction": 2.98}, "peaks_that_it_adds_in_that_gap": [{"eV": -3.79, "state": "filled", "states_on_the_near_atoms": 5.5, "mostly_on": ["O247", "O136", "O173"]}, {"eV": -3.08, "state": "filled", "states_on_the_near_atoms": 1.6, "mostly_on": ["O136", "O173"]}], "bader_electrons_gained_by_the_electrode": -0.48, "bader_charges": {"La267": 2.24, "O136": -1.54, "O173": -1.55, "O247": -1.54, "O181": -1.65, "O226": -1.68}, "their_changes_from_the_clean_stack": {"O136": 0.14, "O173": 0.12, "O247": 0.12, "O181": 0.01, "O226": 0.0}, "spin_on_the_near_atoms_muB": 0.0, "shift_of_the_oxide's_bands_eV_by_distance_from_that_interface": {"4 Å": 0.09, "6 Å": -0.03, "9 Å": 0.33, "13 Å": 0.36, "17 Å": 0.14}}, "LAK": {"oxide_edges_nearest_the_defect_in_the_clean_stack_eV": {"valence": -3.96, "conduction": 2.26}, "those_edges_as_the_layer_of_defects_shifts_them_eV": {"valence": -3.66, "conduction": 2.56}, "peaks_that_it_adds_in_that_gap": [{"eV": -3.0, "state": "filled", "states_on_the_near_atoms": 6.3, "mostly_on": ["O247", "O136", "O173"]}, {"eV": -2.25, "state": "filled", "states_on_the_near_atoms": 1.7, "mostly_on": ["O136", "O173"]}], "bader_electrons_gained_by_the_electrode": -0.47, "bader_charges": {"La267": 2.21, "O136": -1.55, "O173": -1.55, "O247": -1.55, "O181": -1.67, "O226": -1.7}, "their_changes_from_the_clean_stack": {"O136": 0.15, "O173": 0.14, "O247": 0.14, "O181": 0.01, "O226": 0.0}, "spin_on_the_near_atoms_muB": 0.0, "shift_of_the_oxide's_bands_eV_by_distance_from_that_interface": {"4 Å": 0.12, "6 Å": 0.0, "9 Å": 0.35, "13 Å": 0.39, "17 Å": 0.15}}, "r²SCAN": {"oxide_edges_nearest_the_defect_in_the_clean_stack_eV": {"valence": -3.83, "conduction": 2.53}, "those_edges_as_the_layer_of_defects_shifts_them_eV": {"valence": -3.54, "conduction": 2.83}, "peaks_that_it_adds_in_that_gap": [{"eV": -2.89, "state": "filled", "states_on_the_near_atoms": 6.3, "mostly_on": ["O247", "O136", "O173"]}, {"eV": -2.12, "state": "filled", "states_on_the_near_atoms": 1.6, "mostly_on": ["O136", "O173"]}], "bader_electrons_gained_by_the_electrode": -0.45, "bader_charges": {"La267": 2.2, "O136": -1.54, "O173": -1.54, "O247": -1.53, "O181": -1.66, "O226": -1.69}, "their_changes_from_the_clean_stack": {"O136": 0.15, "O173": 0.14, "O247": 0.14, "O181": 0.01, "O226": 0.0}, "spin_on_the_near_atoms_muB": 0.0, "shift_of_the_oxide's_bands_eV_by_distance_from_that_interface": {"4 Å": 0.12, "6 Å": 0.0, "9 Å": 0.34, "13 Å": 0.38, "17 Å": 0.14}}}, "run_times": ["search of the defect's forms with the learned potential PET-MAD (266 atoms): 309 s on 16 vCPUs (AMD EPYC).", "relaxation with r²SCAN, 8 runs (266 atoms): 79 to 1,851 s each on 16 vCPUs (AMD EPYC, AMD EPYC 9755, Intel Xeon, Intel Xeon 6975P-C).", "single point with r²SCAN, 3 runs (266 atoms): 369 to 1,219 s each on 16 vCPUs (AMD EPYC).", "relaxations with a learned potential, and not DFT (266 atoms): 13 s on one shared H100.", "single point with r²SCAN (266 atoms): 17 s on one H100.", "relaxation with r²SCAN (266 atoms): 26 s on one H100.", "single point with HSE06, 2 runs (266 atoms): 231 to 319 s each on one H200.", "relaxation with HSE06 (266 atoms): 31 s on one H200.", "relaxation with HSE06, 2 runs (266 atoms): 53 to 87 s each on one H100.", "single point with HSE06 (266 atoms): 181 s on one H100.", "single point with LAK (266 atoms): 733 s on 16 vCPUs (AMD EPYC).", "single point with LAK (266 atoms): 41 s on one H100."]}